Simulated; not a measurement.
{"formula": "BaNiCl5", "space_group": "Immm", "property": "band gap", "method": {"name": "HSE06, without phonons or spin–orbit coupling", "program": "dft", "known_error": "In our tests on 44 magnetic insulators of 3d metals, HSE06 missed the measured gap, mostly an edge of absorption, by 0.7 eV on average, and was usually too wide."}, "notes": ["Whether the gap is direct is judged in the zone of the magnetic cell, which is twice as large as the crystal's primitive cell and folds its bands.", "HSE06 can hold up moments and open a false gap in a compound that is really a metal, as many with one d electron or a mixed valence are.", "The remaining notes are on the crystal's structure and ground state.", "r²SCAN+U+rVV10 can choose the wrong magnetic order, or give one to a crystal that really has none."], "values": {"band_gap_eV": 1.5, "gap_type": "indirect", "least_direct_gap_eV": 1.7, "sizes_of_the_largest_moments_within_atomic_spheres_μB": {"Ni": 1.01}}, "structure": {"cell": {"a": 5.007, "b": 6.455, "c": 10.525}, "sites": [["Ba", "2a", 0, 0, 0], ["Ni", "2c", 0.5, 0.5, 0], ["Cl", "2d", 0.5, 0, 0.5], ["Cl", "8l", 0, 0.2474, 0.3538]], "relaxed_in": "r²SCAN+U+rVV10 (U = 2.4 eV on Ni)", "starting_structure": "a calculated one from the Alexandria database"}, "ground_state": {"method": "r²SCAN+U+rVV10", "program": "dft", "energy_above_hull_meV_per_atom": 115, "band_gap_eV": 0.5, "magnetic_order": "antiferromagnetic"}, "run_times": {"this_property": ["HSE06 single point with band energies (14 atoms, 24 k-points, bands at 6 k-points, spin-polarised): 46 s on 16 vCPUs (Intel Xeon)."]}}